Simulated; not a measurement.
{"formula": "Ta4Mn3Co", "space_group": "Pmmm", "property": "magnetic ground state among collinear orders", "method": {"name": "r²SCAN", "program": "dft", "known_error": "On metals of V to Ni other than oxides and halides in our tests, it told rightly whether a magnet has a net moment or is an antiferromagnet in 82 of 96, made strong magnets' net moments 14% too large on average, and gave moments to 13 of 22 that have no magnetic order. Its competing phases and elements may have used any of our builds. Put on one zero, their energies agreed within 0.13 meV per atom in nine of ten, but about one magnetic run in fifty ended in another state."}, "notes": ["The moments are spins alone, and a site's is that within a sphere whose radius is about 0.4 of its atom's shortest bond.", "A label such as Ta2 counts that element's sites, in the structure's order.", "The values with spin–orbit coupling rest on a further run, with no atom moved and the spins started along c. All the others leave it out.", "The polarisation is averaged over about 0.1 eV.", "Moments that are too large can reverse the polarisation's sign, as they do in iron.", "r²SCAN puts the magnetic metals Cr, Fe and Co too low in energy beside many of their compounds, so one that has been made can seem unstable, most of all where that element is among its competing phases.", "In our tests r²SCAN made most magnetic metals' net moments too large, a few by over half. A weak moment can be several times too large, and even a large one may not be real."], "caution": "Some of these results are doubtful; see the notes after them.", "structure": {"cell": {"a": 3.05, "b": 4.32, "c": 8.626}, "sites": [["Ta", "1a", 0, 0, 0], ["Ta", "1c", 0, 0, 0.5], ["Ta", "2r", 0, 0.5, 0.2479], ["Mn", "1f", 0.5, 0.5, 0], ["Mn", "2s", 0.5, 0, 0.2505], ["Co", "1h", 0.5, 0.5, 0.5]], "relaxed_in": "r²SCAN", "starting_structure": "a calculated one from the Alexandria database"}, "values": {"magnetic_order": "ferromagnetic", "kind_of_order_is_decided_in_this_method": true, "net_moment_μB_per_formula_unit": 1.75, "magnetisation_T": 0.18, "site_moments_μB": {"Ta2": 0.08, "Mn1": 0.04, "Co": 1.62}, "spin_polarisation_at_fermi_level_percent": 27, "with_spin_orbit": {"sizes_of_spin_moments_μB": {"Co": 1.63}, "net_spin_moment_μB_per_formula_unit": 1.79}, "without_it_on_the_same_k_points": {"sizes_of_spin_moments_μB": {"Co": 1.62}, "net_spin_moment_μB_per_formula_unit": 1.71}, "list_of_orders": [{"order": "parallel spins", "energy_meV_per_magnetic_atom": 0}, {"order": "spins opposed in none of the Co–Co pairs at 3.05 Å, none at 4.32 Å and all at 8.62 Å", "energy_meV_per_magnetic_atom": 3.1}, {"order": "spins opposed in half of the Co–Co pairs at 3.05 Å, none at 4.32 Å and all at 8.62 Å", "energy_meV_per_magnetic_atom": 9.8}, {"order": "spins opposed in all of the Co–Co pairs at 3.05 Å, none at 4.32 Å and none at 8.62 Å", "energy_meV_per_magnetic_atom": 23}]}, "ground_state": {"method": "r²SCAN", "program": "dft", "energy_above_hull_meV_per_atom": 19}, "notes_on_the_results": {"notes": ["By their coarse meshes of k-points, the list's energies can be several meV off.", "This is the lowest state found from 20 collinear starts. The list's distances and energies, per Co, are from rougher runs with fewer k-points, on the structure relaxed from parallel spins. With the two compared states relaxed and with the full k-points, the best other state lies 5.2 meV per Co higher. The list leaves out further states, from +30 up."]}}